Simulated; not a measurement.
{"formula": "Ba2AuScO4", "space_group": "P4/mmm", "property": "orbital make-up of the electronic states", "method": {"name": "r²SCAN, with Löwdin's projections of the states", "program": "our DFT code", "known_error": "In our tests on 61 crystals, our DFT code and VASP agreed within 0.05 eV on a centre and 1 point on a share nine times in ten, but another choice of orbitals often changes a share by 10 to 60% of itself, and typically moves a centre by 0.1 eV, or by 0.3 for an early metal's d and 0.7 for a metal's p."}, "notes": ["Our DFT code projects the states on free atoms' orbitals, made orthogonal by Löwdin's method, and our own script averages over energy, so counts and shares are approximate.", "A shell's centre is the mean energy of the middle 80% of its filled states, over all its element's atoms, and its marks are the means around their 10% and 90% points. Its count includes its share of the bonds, so a formally empty shell has one too.", "What a shell has below the lowest energy that is counted, as in the 2s bands of N, O and F, is left out, so its count can be short.", "Energies are from the valence-band top, and states are counted down to −12 eV, or −17 for Ba 5p. A shell may have gaps between its marks, so its centre is a mean and needn't be a level. Weight in a distant band can pull a mark far out, and the centre too.", "The shares of the highest filled and the lowest empty state are means over any states that are degenerate with them. Those within 0.3 eV can differ, since a flatter band nearby can outweigh that state.", "The empty d shell of Ba is projected on for the shares, and not for the counts.", "The d shells of Ba and Sc are wide enough to take in part of the neighbours' states, so their weight in the filled states can be too high.", "These states are calculated without spin–orbit coupling, which would split Au 5d and Ba 5p.", "The remaining notes are on the crystal's structure and ground state.", "In our tests on compounds of Rh, Ir, Pd, Pt or Au with oxygen or a halogen, the gap in r²SCAN was typically 30 to 50% narrower than HSE06's, which may itself be too wide.", "With spin–orbit coupling a gap in r²SCAN is usually too narrow, so it needn't be nearer the real one than the gap without."], "caution": "Some of these results are doubtful; see the notes after them.", "structure": {"cell": {"a": 4.127, "c": 8.333}, "sites": [["Ba", "2g", 0, 0, 0.2758], ["Au", "1c", 0.5, 0.5, 0], ["Sc", "1d", 0.5, 0.5, 0.5], ["O", "2e", 0, 0.5, 0.5], ["O", "2h", 0.5, 0.5, 0.2393]], "relaxed_in": "r²SCAN", "starting_structure": "a calculated one, made by putting other elements into a structure from the Materials Project or the Crystallography Open Database and relaxing it with the learned potential PET-OMat"}, "values": {"filled_shells": {"Ba 5p": {"electrons_per_atom": 5.9, "centre_eV": -11.32, "lower_mark_eV": -11.7, "upper_mark_eV": -10.7}, "Au 5d": {"electrons_per_atom": 9.4, "centre_eV": -3.28, "lower_mark_eV": -4.7, "upper_mark_eV": -1.1}, "Sc 3d": {"electrons_per_atom": 1.3, "centre_eV": -2.49, "lower_mark_eV": -5.1, "upper_mark_eV": -1.4}, "O 2p": {"electrons_per_atom": 5.2, "centre_eV": -1.99, "lower_mark_eV": -4.2, "upper_mark_eV": -0.4}}, "shares_within_0.3_eV_of_the_valence_band_top_percent": {"O 2p": 73, "Au 5d": 22, "Ba 5d": 2, "Sc 3d": 1, "the rest": 2}, "shares_within_0.3_eV_of_the_conduction_band_bottom_percent": {"Ba 5d": 45, "O 2p": 9, "Sc 3d": 1, "Au 5d": 1, "the rest": 44}, "shares_of_the_highest_filled_state_percent": {"O 2p": 81, "Au 5d": 16, "the rest": 2}, "shares_of_the_lowest_empty_state_percent": {"Ba 5d": 40, "O 2p": 13, "the rest": 47}}, "ground_state": {"method": "r²SCAN", "program": "our DFT code", "energy_above_hull_meV_per_atom": 0, "magnetic_order": "none"}, "notes_on_the_results": {"notes": ["The highest energy at which Ba 5p holds most of the states is −10.97 eV, and the next band begins 5.20 eV above that.", "The rest of the states lies in shells that aren't named, such as most elements' outer s, or in no orbital, as between the atoms. At the conduction-band bottom it is so large that the named shells are a poor description. Most metals' empty p shells aren't projected on, so their neighbours' counts and shares take in part of that weight."]}, "run_times": {"this_property": ["Our DFT code, r²SCAN single point with density of states, 2 runs (8 atoms, 108 k-points, 1,372-point k-mesh for the density of states): 8 s each on 16 vCPUs (AMD EPYC).", "Of these, the runs added for the analysis of the shells (methods run: r²SCAN) used 2.1 vCPU-minutes.", "Of these, the runs added for the analysis of the band edges (methods run: r²SCAN) used 2.1 vCPU-minutes.", "A calculation may also rest on runs that weren't added for it."]}}